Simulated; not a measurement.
{"formula": "Y2Pd4Ga3", "space_group": "Cmce", "property": "relaxed structure and formation energy", "method": {"name": "r²SCAN", "program": "dft", "known_error": "On alloys and other crystals with few anions or none in our tests, it missed measured formation enthalpies by 0.05 eV per atom and volumes by 1.5% on average. Its competing phases and elements may have used any of our builds. Put on one zero, their energies agreed within 0.13 meV per atom in nine of ten, but about one magnetic run in fifty ended in another state."}, "notes": ["A learned potential took the relaxation's first steps, and DFT finished it. No distortion of lower symmetry was looked for, except any that an order of spins or orbitals brings, so the crystal may be unstable against one.", "The hull is built from a list of measured and predicted phases of these elements, in the same method. Most of those were relaxed by a learned potential and then loosely by DFT, which in a few left the potential's cell as it was.", "In our tests the cohesive energies of 22 transition metals missed by 0.4 eV per atom on average, and a compound carries its elements' errors in proportion.", "The states at the Fermi level are averaged over about 0.1 eV.", "A label such as Pd1 counts that element's sites, in the structure's order.", "The formation energy is relative to hcp Y (ferromagnetic in r²SCAN, unlike the real metal; the moments lower that metal by about 40 meV per Y atom), fcc Pd (ferromagnetic in r²SCAN, unlike the real metal; the moments lower that metal by about 10 meV per Pd atom) and α-Ga.", "Our list of phases has no other structure of this formula, so none was compared."], "values": {"formation_energy_eV_per_atom": -0.884, "energy_above_hull_meV_per_atom": 0, "cohesive_energy_eV_per_atom": 4.57, "band_gap_eV": 0.0, "states_at_fermi_level_per_eV_per_atom": 0.49, "unenhanced_sommerfeld_coefficient_mJ_per_K2_per_mol_of_atoms": 1.15, "density_g_per_cm3": 8.42, "volume_Å3_per_atom": 17.81, "magnetic_order": "none", "dimensions_of_bonding": 3, "is_polar": false, "nearest_neighbours_Å": {"Pd–Ga": 2.53, "Y–Pd": 2.99}, "neighbours": {"Y": "8 Pd at 2.99 to 3.25 Å, 7 Ga at 3.06 to 3.58 Å and 3 Y (1 at 3.56 and 2 at 3.76 Å)", "Pd1": "3 Ga (2 at 2.53 and 1 at 2.58 Å), 4 Pd (2 at 2.77 and 2 at 3.08 Å) and 4 Y (2 at 2.99 and 2 at 3.20 Å)", "Pd2": "5 Ga (2 at 2.58, 2 at 2.60 and 1 at 2.77 Å), 4 Y (2 at 3.03, 1 at 3.23 and 1 at 3.25 Å) and 2 Pd at 3.08 Å", "Ga1": "6 Pd (4 at 2.53 and 2 at 2.77 Å) and 6 Y (4 at 3.30 and 2 at 3.58 Å) [icosahedron]", "Ga2": "5 Pd (3 at 2.58 and 2 at 2.60 Å), 2 Ga at 2.77 Å and 4 Y (2 at 3.06 and 2 at 3.44 Å)"}, "lowest_mixture_of_other_formulas": [{"formula": "YPd2Ga", "space_group": "Pnma", "share_of_atoms": 0.444, "formation_energy_eV_per_atom": -0.921, "structure_is_from": "the Materials Project"}, {"formula": "YPd3Ga2", "space_group": "P6_3/mmc", "share_of_atoms": 0.333, "formation_energy_eV_per_atom": -0.853, "structure_is_from": "Alexandria"}, {"formula": "YPdGa2", "space_group": "Cmcm", "share_of_atoms": 0.222, "formation_energy_eV_per_atom": -0.857, "structure_is_from": "the Materials Project"}], "energy_above_that_mixture_meV_per_atom": 0}, "structure": {"cell": {"a": 5.547, "b": 15.17, "c": 7.618}, "sites": [["Y", "8f", 0, 0.1095, 0.4162], ["Pd", "8e", 0.25, 0.4386, 0.25], ["Pd", "8f", 0, 0.1823, 0.0183], ["Ga", "4a", 0, 0, 0], ["Ga", "8e", 0.25, 0.2687, 0.25]], "relaxed_in": "r²SCAN", "before_relaxation": {"source": "a calculated one from the Alexandria database", "space_group": "Cmce", "cell": {"a": 5.588, "b": 15.208, "c": 7.721}, "sites": [["Y", "8f", 0, 0.11, 0.4156], ["Pd", "8e", 0.25, 0.4406, 0.25], ["Pd", "8f", 0, 0.1828, 0.0193], ["Ga", "4a", 0, 0, 0], ["Ga", "8e", 0.25, 0.2698, 0.25]]}}, "notes_on_the_results": {"notes": ["The relaxed crystal is itself among the listed phases, one from Alexandria.", "No lower state came from starting with parallel or opposed spins."]}, "run_times": {"relaxation_and_ground_state": ["The learned potential PET-MAD, first guess at the structure, which DFT may not use (18 atoms): 15 s on 4 vCPUs (AMD EPYC).", "r²SCAN single point, 10 runs: from 14 s (18 atoms, 36 k-points, spin-polarised) to 4.4 min (18 atoms, 120 k-points, spin-polarised, light settings) on 4 vCPUs, summing to 11 min.", "r²SCAN single point (18 atoms, 120 k-points, spin-polarised, light settings): 11 s on 16 vCPUs (AMD EPYC).", "r²SCAN relaxation (18 atoms, 144 k-points, 5 steps): 22 s on 16 vCPUs (AMD EPYC).", "r²SCAN single point with band energies (18 atoms, 160 k-points, bands at 134 k-points): 1.7 min on 4 vCPUs (Intel Xeon Platinum 8488C).", "Together these used 61 vCPU-minutes."]}}